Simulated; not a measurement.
{"formula": "SrPd2Al", "space_group": "P6_3/mmc", "property": "relaxed structure and formation energy", "method": {"name": "r²SCAN", "program": "dft", "known_error": "On alloys and other crystals with few anions or none in our tests, it missed measured formation enthalpies by 0.05 eV per atom and volumes by 1.5% on average. Its competing phases and elements may have used any of our builds. Put on one zero, their energies agreed within 0.13 meV per atom in nine of ten, but about one magnetic run in fifty ended in another state."}, "notes": ["A learned potential took the relaxation's first steps, and DFT finished it. No distortion of lower symmetry was looked for, except any that an order of spins or orbitals brings, so the crystal may be unstable against one.", "The hull is built from a list of measured and predicted phases of these elements, in the same method. Most of those were relaxed by a learned potential and then loosely by DFT, which in a few left the potential's cell as it was.", "In our tests the cohesive energies of 22 transition metals missed by 0.4 eV per atom on average, and a compound carries its elements' errors in proportion.", "The states at the Fermi level are averaged over about 0.1 eV.", "The formation energy is relative to fcc Sr (ferromagnetic in r²SCAN, unlike the real metal; the moments lower that metal by about 8 meV per Sr atom), fcc Pd (ferromagnetic in r²SCAN, unlike the real metal; the moments lower that metal by about 10 meV per Pd atom) and fcc Al."], "structure": {"cell": {"a": 4.347, "c": 10.746}, "sites": [["Sr", "2c", "1/3", "2/3", 0.25], ["Pd", "4f", "1/3", "2/3", 0.5517], ["Al", "2a", 0, 0, 0]], "relaxed_in": "r²SCAN", "before_relaxation": {"source": "a calculated one from the Alexandria database", "space_group": "P6_3/mmc", "cell": {"a": 4.381, "c": 10.721}, "sites": [["Sr", "2c", "1/3", "2/3", 0.25], ["Pd", "4f", "1/3", "2/3", 0.5544], ["Al", "2a", 0, 0, 0]]}}, "values": {"formation_energy_eV_per_atom": -0.772, "energy_above_hull_meV_per_atom": 23, "cohesive_energy_eV_per_atom": 4.17, "band_gap_eV": 0.0, "states_at_fermi_level_per_eV_per_atom": 0.42, "unenhanced_sommerfeld_coefficient_mJ_per_K2_per_mol_of_atoms": 0.99, "density_g_per_cm3": 6.18, "volume_Å3_per_atom": 21.99, "magnetic_order": "none", "dimensions_of_bonding": 3, "is_polar": false, "nearest_neighbours_Å": {"Pd–Al": 2.57, "Sr–Pd": 3.24}, "neighbours": {"Sr": "8 Pd (2 at 3.24 and 6 at 3.29 Å) and 6 Al at 3.68 Å", "Pd": "3 Al at 2.57 Å, 3 Pd at 2.74 Å and 4 Sr (1 at 3.24 and 3 at 3.29 Å)", "Al": "6 Pd at 2.57 Å and 6 Sr at 3.68 Å [distorted icosahedron]"}, "lowest_mixture_of_other_formulas": [{"formula": "SrPd3Al2", "space_group": "P6/mmm", "share_of_atoms": 0.75, "formation_energy_eV_per_atom": -0.858, "structure_is_by_analogy": true}, {"formula": "SrPd", "space_group": "Cmcm", "share_of_atoms": 0.25, "formation_energy_eV_per_atom": -0.606, "structure_is_from": "the Materials Project"}], "energy_above_that_mixture_meV_per_atom": 23}, "notes_on_the_results": {"notes": ["Another structure of this formula, one from Alexandria in space group Pmmn, lies 13 meV per atom below the crystal. That structure has a formation energy of −0.785 eV per atom and 22.0 Å³ per atom, and is listed with 8 atoms in its primitive cell. On its own mesh of k-points, that structure's gap is zero in r²SCAN.", "No lower state came from starting with parallel spins."]}, "run_times": {"relaxation_and_ground_state": ["The learned potential PET-MAD, first guess at the structure, which DFT may not use (8 atoms): 9 s on 4 vCPUs (Intel Xeon).", "r²SCAN single point, 5 runs (8 atoms): from 12 s (256 k-points, light settings) to 22 s (720 k-points) on 4 vCPUs (Intel Xeon), summing to 88 s.", "r²SCAN relaxation (8 atoms, 324 k-points, 5 steps): 27 s on 4 vCPUs (Intel Xeon).", "r²SCAN relaxation (8 atoms, 720 k-points, 4 steps): 7 s on 16 vCPUs (AMD EPYC).", "r²SCAN single point with band energies (8 atoms, 324 k-points, bands at 120 k-points): 31 s on 4 vCPUs (Intel Xeon).", "Together these used 12 vCPU-minutes."]}}